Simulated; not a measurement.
{"formula": "VFe3Ir12", "space_group": "P4/mmm", "property": "orbital make-up of the electronic states", "method": {"name": "r²SCAN, with Löwdin's projections of the states", "program": "our DFT code", "known_error": "In our tests on 61 crystals, our DFT code and VASP agreed within 0.05 eV on a centre and 1 point on a share nine times in ten, but another choice of orbitals often changes a share by 10 to 60% of itself, and typically moves a centre by 0.1 eV, or by 0.3 for an early metal's d and 0.7 for a metal's p."}, "notes": ["Our DFT code projects the states on free atoms' orbitals, made orthogonal by Löwdin's method, and our own script averages over energy, so counts and shares are approximate.", "A shell's centre is the mean energy of the middle 80% of its filled states, over all its element's atoms, and its marks are the means around their 10% and 90% points. Its count includes its share of the bonds, so a formally empty shell has one too.", "Energies are from the Fermi level, and states are counted down to −12 eV, or −17 for V 3d. A shell may have gaps between its marks, so its centre is a mean and needn't be a level. Weight in a distant band can pull a mark far out, and the centre too.", "Densities of states are of both spins, and are converged to about 5%, except beside narrow peaks and in dips. Those at the Fermi level are averaged over about 0.1 eV, so beside a steep edge they take in its tail.", "The rest of the states lies in shells that aren't named, such as most elements' outer s, or in no orbital, as between the atoms. Most metals' empty p shells aren't projected on, so their neighbours' counts and shares take in part of that weight.", "These states are calculated without spin–orbit coupling, which would split Ir 5d.", "The remaining notes are on the crystal's structure and ground state.", "r²SCAN puts the magnetic metals Cr, Fe and Co too low in energy beside many of their compounds, so one that has been made can seem unstable, most of all where that element is among its competing phases.", "r²SCAN can give a metal moments that are too large, or that the real one lacks, and can choose the wrong order."], "caution": "The crystal's structure or ground state is in some doubt; see the notes after the results.", "structure": {"cell": {"a": 3.804, "c": 15.263}, "sites": [["V", "1a", 0, 0, 0], ["Fe", "1b", 0, 0, 0.5], ["Fe", "2g", 0, 0, 0.2519], ["Ir", "1c", 0.5, 0.5, 0], ["Ir", "1d", 0.5, 0.5, 0.5], ["Ir", "2h", 0.5, 0.5, 0.2492], ["Ir", "4i", 0, 0.5, 0.1231], ["Ir", "4i", 0, 0.5, 0.375]], "relaxed_in": "r²SCAN", "starting_structure": "a calculated one from the Alexandria database"}, "values": {"filled_shells": {"V 3d": {"electrons_per_atom": 3.8, "centre_eV": -2.65, "lower_mark_eV": -6.0, "upper_mark_eV": -0.6}, "Fe 3d": {"electrons_per_atom": 6.5, "centre_eV": -3.58, "lower_mark_eV": -5.9, "upper_mark_eV": -1.0}, "Ir 5d": {"electrons_per_atom": 7.9, "centre_eV": -3.55, "lower_mark_eV": -6.3, "upper_mark_eV": -0.8}}, "states_at_the_fermi_level_per_eV_per_atom": 0.83, "mean_states_per_eV_per_atom_in_ranges_from_the_fermi_level": {"−1.5 to 0 eV": 1.08, "−0.3 to 0 eV": 0.91, "0 to 0.3 eV": 0.75, "0 to 1.5 eV": 0.9}, "shares_at_the_fermi_level_percent": {"Ir 5d": 70, "Fe 3d": 12, "V 3d": 6, "the rest": 11}, "states_at_the_fermi_level_per_eV_per_atom_of_its_element": {"V 3d": 0.83, "Fe 3d": 0.55, "Ir 5d": 0.78}}, "ground_state": {"method": "r²SCAN", "program": "our DFT code", "energy_above_hull_meV_per_atom": 20, "magnetic_order": "antiferromagnetic"}, "notes_on_the_results": {"notes": ["Within 1.5 eV of the Fermi level the density of states, per eV and atom and averaged over about 0.1 eV, is highest (1.55) at the upper end of that range. Within 1.5 eV of the Fermi level it is lowest (0.54) at +0.65 eV.", "The remaining notes are on the crystal's structure and ground state.", "In its magnetic order, a distortion strains the crystal by up to 0.3%, which is averaged out in the structure that is given."]}, "run_times": {"this_property": ["Our DFT code, r²SCAN single point with density of states (32 atoms, 225 k-points, 1,377-point k-mesh for the density of states, spin-polarised): 12 min on 16 vCPUs (Intel Xeon)."]}}